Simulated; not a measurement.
{"formula": "SrHfSiO5", "space_group": "C2/c", "property": "dielectric response", "method": {"name": "r²SCAN perturbation theory, at 0 K", "program": "dft", "known_error": "In our tests against measurements, in r²SCAN, electronic permittivities under 5, in transition metals' compounds, were typically 10% off (4 crystals), and static ones from 20 to 40 were 16% off (20, mostly measured at room temperature)."}, "notes": ["The indices and the reflectance, at normal incidence, hold well below the gap and above the vibrations, and the polarisability is by Clausius and Mossotti's relation. A single permittivity is a mean over directions, and the single index and the reflectance follow from the mean electronic permittivity. The principal indices are listed lowest first, and the birefringence is their spread.", "Tensors have x along a and y in the plane of a and b, and a Born tensor is that of the atom at its site's listed position, with a row for each direction of the field. An element's sites are numbered in the structure's order.", "The listed frequencies are harmonic, at Γ and transverse, with each degenerate set given once. Stability away from Γ wasn't calculated.", "The values leave out spin–orbit coupling.", "The remaining notes are on the crystal's structure and ground state.", "The gap in r²SCAN is typically 20 to 30% too narrow, by our tests."], "values": {"static_permittivity": 22.6, "electronic_permittivity": 3.33, "ionic_permittivity": 19.3, "refractive_index": 1.83, "principal_refractive_indices": [1.787, 1.829, 1.861], "birefringence": 0.074, "reflectance_below_the_gap": 0.085, "electronic_polarisability_Å3_per_formula_unit": 11.2, "static_permittivity_tensor": [[29.3, 0, -14.5], [0, 10.1, 0], [-14.5, 0, 28.4]], "electronic_permittivity_tensor": [[3.21, 0, -0.06], [0, 3.35, 0], [-0.06, 0, 3.45]], "born_charges_e": [{"site": "Sr", "mean": 2.49, "tensor": [[2.45, 0, 0.11], [0, 2.82, 0], [0.12, 0, 2.21]]}, {"site": "Hf", "mean": 5.3, "tensor": [[4.89, 0.14, -0.63], [0.31, 4.8, 0.23], [-0.26, 0.7, 6.22]]}, {"site": "Si", "mean": 3.44, "tensor": [[3.25, 0, 0.46], [0, 3.79, 0], [-0.14, 0, 3.29]]}, {"site": "O1", "mean": -2.69, "tensor": [[-1.78, 0, 1.31], [0, -2.09, 0], [1.24, 0, -4.2]]}, {"site": "O2", "mean": -2.11, "tensor": [[-1.84, 0.29, 0.17], [0.22, -2.58, -0.68], [0.21, -0.68, -1.91]]}, {"site": "O3", "mean": -2.16, "tensor": [[-2.57, -0.6, -0.8], [-0.63, -2.08, -0.36], [-0.69, -0.39, -1.84]]}], "infrared_active_frequencies_cm-1": [30, 111, 112, 152, 174, 180, 201, 231, 239, 254, 257, 277, 318, 386, 421, 480, 483, 521, 533, 578, 831, 842, 852, 874], "permittivity_that_each_adds": [10.5, 0.07, 0.25, 1.58, 0.75, 0.04, 1.48, 0.03, 0.22, 0.86, 0.66, 0.66, 0.09, 0.36, 0.09, 0.14, 0.06, 0.02, 0.16, 0.59, 0.25, 0.14, 0.19, 0.13], "other_optical_frequencies_cm-1": [46, 103, 156, 158, 207, 251, 277, 307, 312, 339, 373, 426, 494, 536, 550, 560, 784, 852, 864, 893, 965], "highest_polar_longitudinal_frequency_cm-1": 981}, "structure": {"cell": {"a": 6.871, "b": 9.138, "c": 7.437, "beta": 113.7}, "sites": [["Sr", "4e", 0, 0.334, 0.25], ["Hf", "4a", 0, 0, 0], ["Si", "4e", 0, 0.6833, 0.25], ["O", "4e", 0, 0.0766, 0.25], ["O", "8f", 0.0956, 0.2129, 0.6234], ["O", "8f", 0.1809, 0.4265, 0.9016]], "relaxed_in": "r²SCAN", "starting_structure": "a calculated one from the Alexandria database"}, "ground_state": {"method": "r²SCAN", "program": "dft", "energy_above_hull_meV_per_atom": 8, "magnetic_order": "none"}, "notes_on_the_results": {"notes": ["Of the 19.3 that the ions add to the mean permittivity, 10.5 comes from the vibration at 30 cm⁻¹ (kinetic energy 68% Sr and 24% Hf) and 1.58 from that at 152 cm⁻¹ (59% O, 23% Sr and 17% Hf). The polar vibrations' mean frequency, weighted by what each adds and taken over inverse squares, is 41 cm⁻¹.", "The lowest optical vibration's kinetic energy is 68% Sr and 24% Hf, and the highest one's 73% O and 27% Si.", "The structure's symmetry forbids piezoelectricity."]}, "run_times": {"this_property": ["r²SCAN DFPT Γ-point phonons, permittivity and Born charges with their ground state (16 atoms, 45 k-points, further k-points of its own for the field's response): 34 s on 16 vCPUs (AMD EPYC)."]}}